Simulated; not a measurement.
{"material": "amorphous Hf₀.₈Ge₀.₂O₂ on Si", "family": "amorphous insulators on silicon, germanium and other cubic channels", "design": {"channel": "Si", "host": "Hf", "guest": "Ge", "share": 0.2, "nitrogen": 0}, "what": "band alignment of amorphous Hf₀.₈Ge₀.₂O₂ and Si(001), as the mean of 10 stacks", "method": "A stack is periodic, with two abrupt interfaces on Si(001), and has no native oxide, interlayer, hydrogen or fixed charge. The insulator has just enough extra anions to take the electrons of the faces' cut bonds. The insulator was melted and quenched between the faces by the learned potential PET-MAD, with every mass set to 25 u, under restraints that keep the channel whole, its back bonds free of anions, the anions apart and the film unpolarised. Then r²SCAN relaxed it for up to about eight steps at one k-point, with the channel's inner planes held, and lined up the two sides by the potentials at their atoms. The insulator's edges are medians over 6 cells of the glass alone, which PET-MAD quenched and r²SCAN relaxed. They are from PBE0 with 1/ε∞ of exact exchange, in one snapshot of PET-MAD's zero-point and 300 K vibrations. The channel's edges are HSE06's at r²SCAN's lattice, with the valence edge raised as spin–orbit coupling raises r²SCAN's. The code is our DFT code, but for the channel's lattice and spin–orbit shift and the glass's ε∞, which are VASP's. The optical permittivity is from r²SCAN in VASP.", "check_against_measurements": {"summary": "This method failed its check, against internal photoemission from one group on 12 channels and photoemission from seven groups on silicon. Between channels, a change in the insulator's conduction edge over the channel's valence edge was 0.68 eV off (root mean square), where 0.5 was allowed and predicting no change gives 0.70. A change of insulator was 0.69 eV off for electrons, against 0.64, and 0.87 for holes, against 0.92. Without silica, both were about twice as far off as predicting no change. Against internal photoemission, the conduction edges of insulators other than silica lay 0.5 eV too low on silicon, on average, and 0.5 eV too high on germanium. Barriers for holes were 0.7 eV too high on average, and Al₂O₃'s and HfO₂'s on silicon 0.9 to 2.3 eV too high. Nine of the alloy channels weren't compared, SiGe among them. The channel's gap, which the barrier for electrons subtracts, is unchecked, as are the density, the permittivity and the bonds.", "properties": {}}, "caveats": ["The potential feels no long-range field, and it sets where the ions near the interface end up, and so the interface's dipole. Melting eight pairs again in r²SCAN moved their mean barriers by up to 0.7 eV, and the standard errors leave that out.", "A stack has a gap if r²SCAN gives it over 0.3 eV at its one k-point. The others are averaged in, and the mean is unsound if they are the majority.", "By our own rule, a cell is partly crystallised if its cations' strongest Bragg peak is over half a perfect crystal's. Glassy ones have 0.15 to 0.4 of it, and some lie between.", "The hybrid's gaps of these glasses can miss those of real films by about 2 eV either way. Silica's is 9.9 eV against a measured 8.9 (Afanas'ev and Stesmans, 2000)."], "against_photoemission": "This very pair wasn't compared. In the check's HfO₂ on Si, the insulator's conduction edge over the channel's valence edge is 0.65 eV below the median of 3 series of measurements (whose values span 0.1 eV), and the barrier for holes is 1.12 eV above the median of 6 series of measurements (whose values span 0.6 eV). In the check's Hf₀.₉Si₀.₁O₂ on Si, the insulator's conduction edge over the channel's valence edge is 0.25 eV below one group's measured value, and the barrier for holes is 0.63 eV above one group's measured value. This design may miss by another amount.", "percent_of_stacks_with_a_gap": 60.0, "channel_gap_ev": 1.117, "values": {"electron_barrier_ev": 1.753, "hole_barrier_ev": 3.199, "insulator_gap_ev": 6.07, "density_g_cm3": 7.899, "optical_permittivity": 3.864}, "standard_errors_of_sampling": {"electron_barrier_ev": 0.187, "hole_barrier_ev": 0.165, "insulator_gap_ev": 0.094, "density_g_cm3": 0.138, "optical_permittivity": 0.043}, "standard_deviation_between_stacks_ev": 0.513, "with_the_glass_edges_from": {"r2scan": {"electron_barrier_ev": 1.151, "hole_barrier_ev": 2.108}, "hse06": {"electron_barrier_ev": 1.531, "hole_barrier_ev": 2.817}, "dielectric_dependent_pbe0_at_rest": {"electron_barrier_ev": 1.929, "hole_barrier_ev": 3.29}}, "partly_crystallised_but_counted_with_the_rest": {"stacks": "0 of 10", "cells_of_the_glass": "0 of 6"}, "definitions": "The barrier for holes is the channel's valence edge less the insulator's, and that for electrons is the insulator's conduction edge less the channel's. By our own rule, the glass's valence edge passes over one filled level for every 20 anions, which in oxides usually puts it 0.2 to 0.7 eV under the highest, and with nitrogen can put it further. Its conduction edge passes over up to as many empty levels that are spread over fewer than ten atoms.", "run_times": ["r²SCAN and HSE06 on the channel's crystal in our DFT code (8 atoms): 26 s on 16 vCPUs (Intel Xeon).", "melt, quench and vibrations of the glass with PET-MAD, 6 runs (105 atoms): 1,122 to 1,193 s each on 4 vCPUs (Intel Xeon).", "r²SCAN relaxation of the glass in our DFT code, 6 runs (105 atoms): 299 to 1,637 s each on 16 vCPUs (Intel Xeon).", "levels of the glass in our DFT code, once with HSE06 and twice with dielectric-dependent PBE0, 6 runs (105 atoms): 559 to 3,301 s each on 16 vCPUs (Intel Xeon).", "melt and quench of the insulator on the channel with PET-MAD, 10 runs (224 atoms): 444 to 1,572 s each on 16 vCPUs (AMD EPYC, Intel Xeon).", "r²SCAN relaxation of the stack in our DFT code, 10 runs (224 atoms): 157 to 998 s each on 16 vCPUs (AMD EPYC, Intel Xeon)."]}